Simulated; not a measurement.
{"formula": "LiTbO2", "space_group": "Pnma", "property": "band gap under pressure", "method": {"name": "r²SCAN, from cells of slightly less and more volume with the shape and atoms relaxed, at 0 K", "program": "our DFT code", "known_error": "In our tests of r²SCAN on nine mostly stiff crystals without moments, the gap's dE/d ln V was on average 1.0 eV from the measured one and its dE/dP 7 meV per GPa, though a soft crystal's error per GPa can be many times that; none of those tests used our PAW files with 4f in the core."}, "notes": ["The remaining notes are on the crystal's structure and ground state.", "Tb is calculated as trivalent, with its 4f electrons held in the core, so their moment and levels are left out. Its PAW file is pslibrary's, regenerated with an added f projector that was set by agreement with VASP.", "Tb's filled 4f level can really lie above the anions' bands, and narrow the gap greatly.", "The gap in r²SCAN is usually too narrow, unless a real 4f level lies inside it."], "caution": "Some of these results are doubtful; see the notes after them.", "values": {"gap_slope_with_pressure_meV_per_GPa": null, "gap_slope_with_log_volume_eV": null, "least_direct_gap_slope_with_log_volume_eV": null, "hydrostatic_bulk_modulus_GPa": 127}, "structure": {"cell": {"a": 11.23, "b": 3.39, "c": 5.283}, "sites": [["Li", "4c", 0.0657, 0.25, 0.0961], ["Tb", "4c", 0.3596, 0.25, 0.0453], ["O", "4c", 0.0268, 0.25, 0.743], ["O", "4c", 0.2036, 0.25, 0.3029]], "relaxed_in": "r²SCAN", "starting_structure": "a calculated one from the Materials Project"}, "ground_state": {"method": "r²SCAN", "program": "our DFT code", "energy_above_hull_meV_per_atom": 0, "band_gap_eV": 5.23, "magnetic_order_without_4f_moments": "none"}, "notes_on_the_results": {"notes": ["With 2% less and more volume (steps of 0.02 in ln V), and the shape and atoms relaxed, the pressure changes by +2.64 and −2.43 GPa, which is a bulk modulus of 127 GPa. Each 1% of volume changes a by 0.29%, b by 0.33% and c by 0.38%.", "The r²SCAN gap changes by +29 meV when squeezed and by −56 meV when stretched. Those make no single slope. The squeezed side alone gives a dE/d ln V of −1.44 eV and the stretched side −2.82, and neither counts as a result.", "The least direct gap changes by +30 meV when squeezed and by −57 meV when stretched. Those make no single slope. The squeezed side alone gives a dE/d ln V of −1.50 eV and the stretched side −2.85, and neither counts as a result.", "The remaining notes are on the crystal's structure and ground state.", "Only estimates put some other structures of this formula higher, so one may still be lower. They rest on stored DFT results in VASP's r²SCAN, shifted by a fit to the scale of our DFT code's r²SCAN. Only the shift depends on structures that a learned potential relaxed."]}, "run_times": {"this_property": ["Our DFT code, r²SCAN relaxation in a fixed cell, 6 runs (16 atoms, 216 k-points): from 10 s (2 steps) to 22 s (5 steps) on 16 vCPUs (AMD EPYC), summing to 92 s.", "Our DFT code, r²SCAN single point with band energies, 3 runs (16 atoms, 48 k-points): from 9 s (bands at 32 k-points) to 12 s (bands at 43 k-points) on 4 vCPUs (AMD EPYC), summing to 32 s.", "Together these used 27 vCPU-minutes."]}}